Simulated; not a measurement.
{"formula": "NaAlGe", "space_group": "P4/nmm", "property": "orbital make-up of the electronic states", "method": {"name": "r²SCAN, with Löwdin's projections of the states", "program": "our DFT code", "known_error": "In our tests on 61 crystals, our DFT code and VASP agreed within 0.05 eV on a centre and 1 point on a share nine times in ten, but another choice of orbitals often changes a share by 10 to 60% of itself, and typically moves a centre by 0.1 eV, or by 0.3 for an early metal's d and 0.7 for a metal's p."}, "notes": ["Our DFT code projects the states on free atoms' orbitals, made orthogonal by Löwdin's method, and our own script averages over energy, so counts and shares are approximate.", "A shell's centre is the mean energy of the middle 80% of its filled states, over all its element's atoms, and its marks are the means around their 10% and 90% points. Its count includes its share of the bonds, so a formally empty shell has one too.", "Energies are from the Fermi level, and states are counted down to −17 eV. A shell may have gaps between its marks, so its centre is a mean and needn't be a level. Weight in a distant band can pull a mark far out, and the centre too.", "Densities of states are of both spins, and are converged to about 5%, except beside narrow peaks and in dips. Those at the Fermi level are averaged over about 0.1 eV, so beside a steep edge they take in its tail.", "The rest of the states lies in shells that aren't named, such as most elements' outer s, or in no orbital, as between the atoms. Most metals' empty p shells aren't projected on, so their neighbours' counts and shares take in part of that weight."], "caution": "The crystal's structure or ground state is in some doubt; see the notes after the results.", "structure": {"origin_choice": 2, "cell": {"a": 4.144, "c": 7.357}, "sites": [["Na", "2c", 0.25, 0.25, 0.3614], ["Al", "2a", 0.75, 0.25, 0], ["Ge", "2c", 0.25, 0.25, 0.7863]], "relaxed_in": "r²SCAN", "starting_structure": "a measured one from the Crystallography Open Database"}, "values": {"filled_shells": {"Al 3p": {"electrons_per_atom": 1.9, "centre_eV": -4.93, "lower_mark_eV": -9.8, "upper_mark_eV": -1.6}, "Ge 4s": {"electrons_per_atom": 1.4, "centre_eV": -8.18, "lower_mark_eV": -10.7, "upper_mark_eV": -3.5}, "Ge 4p": {"electrons_per_atom": 3.4, "centre_eV": -2.65, "lower_mark_eV": -5.5, "upper_mark_eV": -0.8}}, "states_at_the_fermi_level_per_eV_per_atom": 0.1, "mean_states_per_eV_per_atom_in_ranges_from_the_fermi_level": {"−1.5 to 0 eV": 0.28, "−0.3 to 0 eV": 0.15, "0 to 0.3 eV": 0.043, "0 to 1.5 eV": 0.2}, "shares_at_the_fermi_level_percent": {"Ge 4p": 69, "Al 3p": 5, "the rest": 25}, "states_at_the_fermi_level_per_eV_per_atom_of_its_element": {"Al 3p": 0.017, "Ge 4s": 0.001, "Ge 4p": 0.21}}, "ground_state": {"method": "r²SCAN", "program": "our DFT code", "energy_above_hull_meV_per_atom": 0, "magnetic_order": "none"}, "notes_on_the_results": {"notes": ["Within 1.5 eV of the Fermi level the density of states, per eV and atom and averaged over about 0.1 eV, is highest (0.48) at −1.35 eV. Within 1.5 eV of the Fermi level it is lowest (0.040) at +0.20 eV.", "The remaining notes are on the crystal's structure and ground state.", "The ground state's bands, in r²SCAN, touch or overlap only slightly, and that functional can close a real gap."]}, "run_times": {"this_property": ["Our DFT code, r²SCAN single point with density of states (6 atoms, 405 k-points, 2,304-point k-mesh for the density of states): 19 s on 4 vCPUs (AMD EPYC)."]}}